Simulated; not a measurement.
{"formula": "C6H6O5S", "space_group": "P2_1/c", "property": "refractive index and optical absorption", "method": {"name": "r²SCAN+rVV10 by independent particles, moved to HSE06's gap, without excitons, local fields, phonons or spin–orbit coupling", "program": "dft", "known_error": "In our tests on three crystals of molecules or rare-gas atoms the refractive index was 6 to 9% too high, partly because their relaxed cells are denser than the measured ones."}, "notes": ["Local fields, which are strong in a molecule or a molecular ion, would lower the index most along its bonds, and can halve the birefringence, though they hardly changed a carbonate's.", "The onsets rest on HSE06's gap, which is too narrow in such crystals, and leave out excitons, which lower a real edge and so take back much of that error, or reverse it. In our two tests, that gap lay 0.3 and 0.4 eV above the measured edge of absorption.", "Coordinates of k are in the reciprocal axes of the conventional cell.", "The remaining notes are on the crystal's structure and ground state.", "In a crystal of molecules, the gap in r²SCAN+rVV10 was typically 35 to 45% narrower than by G₀W₀ in our tests."], "structure": {"cell": {"a": 5.626, "b": 17.635, "c": 9.3, "beta": 126.53}, "sites": [["C", "4e", 0.0266, 0.0278, 0.2733], ["C", "4e", 0.2073, 0.0072, 0.7231], ["C", "4e", 0.2622, 0.0812, 0.7521], ["C", "4e", 0.2752, 0.1402, 0.0155], ["C", "4e", 0.397, 0.6953, 0.188], ["C", "4e", 0.4377, 0.199, 0.1167], ["H", "4e", 0.1008, 0.7434, -0.0308], ["H", "4e", 0.2717, 0.1149, 0.3471], ["H", "4e", 0.2501, 0.0875, 0.0658], ["H", "4e", 0.3292, 0.5278, 0.1916], ["H", "4e", 0.4287, 0.1101, 0.7479], ["H", "4e", 0.4483, 0.2509, 0.0581], ["O", "4e", 0.0987, 0.0969, 0.3425], ["O", "4e", 0.115, 0.2224, 0.7353], ["O", "4e", 0.1417, 0.5048, 0.7129], ["O", "4e", 0.2222, 0.7534, 0.1028], ["O", "4e", 0.4165, 0.6424, 0.1087], ["S", "4e", 0.0485, 0.1466, 0.7797]], "relaxed_in": "r²SCAN+rVV10", "starting_structure": "a measured one from the Crystallography Open Database"}, "values": {"refractive_index_at_long_wavelengths": 1.74, "electronic_permittivity": 3.03, "refractive_index_at_589_nm": 1.78, "refractive_index_at_589_nm_by_polarisation": {"at 9° from a": 1.62, "nearly perpendicular to the ab plane": 1.81, "along b": 1.91}, "birefringence_at_long_wavelengths": 0.252, "birefringence_at_589_nm": 0.286, "abbe_number": 23, "onset_of_direct_absorption_at_1_per_μm_eV": 3.98, "onset_above_band_gap_eV": 0.1, "onset_of_direct_absorption_at_10_per_μm_eV": 4.14, "direct_absorption_at_589_nm_per_μm": 0, "efficiency_of_an_ideal_solar_cell_0.5_μm_thick_by_direct_absorption_percent": 0.0}, "ground_state": {"method": "r²SCAN+rVV10", "program": "dft", "energy_above_hull_meV_per_atom": 269, "magnetic_order": "none"}, "notes_on_the_results": {"notes": ["Every transition is moved up by 1.05 eV, which makes the least direct gap 3.95 eV, as in HSE06. The band gap in HSE06 is 3.88 eV, and without phonons nothing is absorbed between the two.", "The transition across r²SCAN+rVV10's least direct gap, at the zone-boundary point k = (0.5, 0, 0), is forbidden or nearly so: its Kane energy 2|p|²/m is under 0.01 eV. The first transition at that point whose mean Kane energy is 1 eV or more lies 1.02 eV higher.", "Some polarisation reaches 1 per μm at 3.97 eV, and at 4.05 eV all of them do, a spread of 0.08 eV. The first polarisation lies nearly perpendicular to the ab plane and the last at 9° from a, 84° apart.", "Up to 11 eV, the mean ε₂, smoothed by 0.1 eV, has 5 peaks, of which the lowest in energy and the most prominent are 2.9 at 5.0 eV, 2.0 at 5.9 eV, 2.4 at 7.1 eV and 2.2 at 10.0 eV.", "The remaining notes are on the crystal's structure and ground state.", "Its volume ends 6% smaller than in the measured structure from which it began. The calculation leaves out thermal and zero-point expansion."]}, "run_times": {"this_property": ["HSE06 single point with band energies (72 atoms, 12 k-points, bands at 6 k-points): 49 s on 32 vCPUs (Intel Xeon).", "r²SCAN+rVV10 single point with independent-particle optics (72 atoms, 24 k-points, 12-point k-mesh for the optics, 309 bands, k·p interpolation between the k-points): 2.5 min on 16 vCPUs (Intel Xeon).", "r²SCAN+rVV10 single point with independent-particle optics (72 atoms, 24 k-points, 1 k-point for the optics, 102 empty bands): 47 s on 16 vCPUs (Intel Xeon).", "Together these used 78 vCPU-minutes."]}}